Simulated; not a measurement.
{"formula": "Ca2FeAgN", "space_group": "P4/mmm", "property": "orbital make-up of the electronic states", "method": {"name": "r²SCAN, with Löwdin's projections of the states", "program": "our DFT code", "known_error": "In our tests on 61 crystals, our DFT code and VASP agreed within 0.05 eV on a centre and 1 point on a share nine times in ten, but another choice of orbitals often changes a share by 10 to 60% of itself, and typically moves a centre by 0.1 eV, or by 0.3 for an early metal's d and 0.7 for a metal's p."}, "notes": ["Our DFT code projects the states on free atoms' orbitals, made orthogonal by Löwdin's method, and our own script averages over energy, so counts and shares are approximate.", "A shell's centre is the mean energy of the middle 80% of its filled states, over all its element's atoms, and its marks are the means around their 10% and 90% points. Its count includes its share of the bonds, so a formally empty shell has one too.", "What a shell has below the lowest energy that is counted, as in the 2s bands of N, O and F, is left out, so its count can be short.", "Energies are from the Fermi level, and states are counted down to −12 eV. A shell may have gaps between its marks, so its centre is a mean and needn't be a level. Weight in a distant band can pull a mark far out, and the centre too.", "Densities of states are of both spins, and are converged to about 5%, except beside narrow peaks and in dips. Those at the Fermi level are averaged over about 0.1 eV, so beside a steep edge they take in its tail.", "The rest of the states lies in shells that aren't named, such as most elements' outer s, or in no orbital, as between the atoms. Most metals' empty p shells aren't projected on, so their neighbours' counts and shares take in part of that weight.", "The empty d shell of Ca is projected on for the shares, and not for the counts.", "The d shell of Ca is wide enough to take in part of the neighbours' states, so its weight at the Fermi level can be too high.", "The remaining notes are on the crystal's structure and ground state.", "r²SCAN can give a metal moments that are too large, or that the real one lacks, and can choose the wrong order.", "r²SCAN puts the magnetic metals Cr, Fe and Co too low in energy beside many of their compounds, so this crystal's energy above the hull may be too high."], "structure": {"cell": {"a": 5.063, "c": 3.662}, "sites": [["Ca", "2e", 0, 0.5, 0.5], ["Fe", "1a", 0, 0, 0], ["Ag", "1c", 0.5, 0.5, 0], ["N", "1b", 0, 0, 0.5]], "relaxed_in": "r²SCAN", "starting_structure": "a calculated one from the Alexandria database"}, "values": {"filled_shells": {"Fe 3d": {"electrons_per_atom": 6.6, "centre_eV": -2.68, "lower_mark_eV": -5.1, "upper_mark_eV": -0.9}, "Ag 4d": {"electrons_per_atom": 9.9, "centre_eV": -5.2, "lower_mark_eV": -5.4, "upper_mark_eV": -5.0}, "N 2p": {"electrons_per_atom": 4.6, "centre_eV": -4.03, "lower_mark_eV": -5.9, "upper_mark_eV": -1.9}}, "states_at_the_fermi_level_per_eV_per_atom": 0.77, "mean_states_per_eV_per_atom_in_ranges_from_the_fermi_level": {"−1.5 to 0 eV": 0.37, "−0.3 to 0 eV": 0.5, "0 to 0.3 eV": 0.6, "0 to 1.5 eV": 0.5}, "shares_at_the_fermi_level_percent": {"Ca 3d": 43, "Fe 3d": 22, "N 2p": 4, "Ag 4d": 1, "the rest": 31}, "states_at_the_fermi_level_per_eV_per_atom_of_its_element": {"Ca 3d": 0.82, "Fe 3d": 0.86, "Ag 4d": 0.025, "N 2p": 0.14}}, "ground_state": {"method": "r²SCAN", "program": "our DFT code", "energy_above_hull_meV_per_atom": 64, "magnetic_order": "antiferromagnetic"}, "notes_on_the_results": {"notes": ["Within 1.5 eV of the Fermi level the density of states, per eV and atom and averaged over about 0.1 eV, is highest (1.04) at −0.95 eV. It stays above half of that from −1.08 to −0.83 eV. Within 1.5 eV of the Fermi level it is lowest (0.11) at −0.55 eV."]}, "run_times": {"this_property": ["Our DFT code, r²SCAN single point with density of states, 2 runs (10 atoms, 7×7×7 k-mesh, 13×13×13 k-mesh for the density of states, spin-polarised): 24 to 28 s each on 16 vCPUs (AMD EPYC).", "Of these, the runs added for the analysis of the shells (methods run: r²SCAN) used 6.4 vCPU-minutes.", "Of these, the runs added for the analysis of the Fermi level (methods run: r²SCAN) used 7.5 vCPU-minutes.", "A calculation may also rest on runs that weren't added for it."]}}